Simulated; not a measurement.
{"formula": "BaCuF5", "space_group": "Imma", "property": "altermagnetism and spin splitting", "method": {"name": "r²SCAN", "program": "dft", "known_error": "Its classing of a given order agreed with a second analysis for all 137 antiferromagnets in our tests, and r²SCAN overstated the largest splitting by 40% in the one metal that we set against photoemission (Yang et al., arXiv:2405.12575)."}, "notes": ["The remaining notes are on the crystal's structure and ground state.", "r²SCAN can choose the wrong magnetic order, or give one to a crystal that really has none."], "caution": "The crystal's structure or ground state is in some doubt; see the notes after the results.", "values": {"is_altermagnet": true, "largest_spin_moment_within_a_sphere_μB": 1.19, "wave_type": "d", "mean_splitting_in_the_top_1_eV_of_filled_states_eV": 0.009, "mean_splitting_in_the_bottom_1_eV_of_empty_states_eV": 0.01, "largest_splitting_in_those_filled_states_eV": 0.072, "is_clearly_below_other_sorts_of_order": true, "best_other_order_less_best_altermagnet_meV_per_magnetic_atom": 1.2}, "structure": {"cell": {"a": 7.636, "b": 7.498, "c": 7.449}, "sites": [["Ba", "4e", 0, 0.25, 0.4646], ["Cu", "4a", 0, 0, 0], ["F", "4e", 0, 0.25, 0.0639], ["F", "8f", 0.245, 0, 0], ["F", "8h", 0, 0.0433, 0.7535]], "relaxed_in": "r²SCAN", "starting_structure": "a calculated one from the Alexandria database"}, "ground_state": {"method": "r²SCAN", "program": "dft", "energy_above_hull_meV_per_atom": 48, "magnetic_order": "antiferromagnetic"}, "notes_on_the_results": {"notes": ["In the calculated order, spins are opposed in all of the Cu–Cu pairs at 3.75 Å and in all at 5.33 Å. The real crystal's pattern can be another.", "It is an altermagnet, of d-wave type. No translation or inversion takes one spin's atoms to the other's, but a twofold rotation does. So the two spins' bands are split, with a sign that changes across two surfaces through Γ. Of the orders that were searched, the best that isn't an altermagnet lies 1.2 meV per Cu higher. That compares the best order of each sort on the structure and k-points of the search's rougher runs, and so leaves out what each gains by relaxing. An order that alternates from cell to cell is no altermagnet. For each of the 4 distinct ways to double the cell, the one that is most like this order was also run, with no atom moved from this order's own relaxed structure. The lowest of those, which alternates across the (101) planes, lies 1.5 meV per Cu higher. The energy that is given for the best other order counts the lowest of the doubled cells too.", "The splittings leave out spin–orbit coupling, and are between each band and the same band of the other spin at its k-point. A mean splitting is over a mesh of 1,009 k-points that is skewed to keep off the planes where symmetry allows no splitting. The largest splitting found in the top 1 eV of the filled states is 0.072 eV, between −1.06 and −0.99 eV from the valence top, at a point near k = (0.22, 0.42, 0.5). Bands are paired in order of energy, which understates a splitting where they cross. Here k is in the reciprocal axes of the conventional cell.", "The remaining notes are on the crystal's structure and ground state.", "Another structure of this formula, one built by analogy with a form of CuMgF₅, in space group P-1, lies 24 meV per atom below the crystal.", "Without a U, the gap in r²SCAN of a compound with moments on an open d shell can be several times too narrow."]}, "run_times": {"this_property": ["r²SCAN single point with band energies (14 atoms, 192 k-points, bands at 504 k-points, spin-polarised): 34 s on 16 vCPUs (AMD EPYC).", "r²SCAN single point, 5 runs (spin-polarised): from 12 s (14 atoms, 128 k-points) to 25 s (28 atoms, 64 k-points) on 16 vCPUs (AMD EPYC), summing to 83 s.", "Together these used 31 vCPU-minutes."]}}